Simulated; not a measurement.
{"formula": "ZnHfN2", "space_group": "P3m1", "property": "spin–orbit splittings at the band edges", "method": {"name": "r²SCAN with spin–orbit coupling", "program": "dft", "known_error": "In our tests on 11 semiconductors with no atom heavier than tellurium, r²SCAN's split-off energies were typically 5% under the measured ones (in Carrier and Wei, arXiv:cond-mat/0403409), while its gaps are usually too narrow, and its spin splittings have had only one test against measurement (Sakano et al., arXiv:1205.3005)."}, "notes": ["The bands, and so the gap, were made self-consistent with spin–orbit coupling, with no atom moved.", "Coordinates of k are in the reciprocal axes of the conventional cell.", "The remaining notes are on the crystal's structure and ground state.", "The gap in r²SCAN is typically 20 to 30% too narrow, by our tests."], "caution": "The crystal's structure or ground state is in some doubt; see the notes after the results.", "structure": {"cell": {"a": 3.246, "c": 5.281}, "sites": [["Zn", "1a", 0, 0, 0], ["Hf", "1b", "1/3", "2/3", 0.4493], ["N", "1a", 0, 0, 0.6345], ["N", "1c", "2/3", "1/3", 0.1946]], "relaxed_in": "r²SCAN", "starting_structure": "a calculated one from the Materials Project"}, "values": {"r²SCAN_gap_without_the_coupling_eV": 2.64, "r²SCAN_gap_with_the_coupling_eV": 2.6, "valence_top_at": "Γ", "conduction_bottom_at": "near k = (0, 0.38, 0.4)", "valence_spin_splitting_meV": 0, "valence_spin_splitting_coefficient_α_eV_Å": "under 0.05", "conduction_spin_splitting_meV": 27}, "ground_state": {"method": "r²SCAN", "program": "dft", "energy_above_hull_meV_per_atom": 0, "magnetic_order": "none"}, "notes_on_the_results": {"notes": ["Without the coupling, neither edge is a threefold level that lies clear of the other bands, so no split-off energy is given.", "Spins at the valence edge: the band's two branches lie within 1 meV of each other. Near Γ they have no splitting that is linear in k, or one with a coefficient under 0.05 eV Å.", "Spins at the conduction edge: the band's two branches lie 27 meV apart. The edge is a valley away from the k-points at which time reversal makes them meet, so it has no Rashba coefficient. Of such points the band comes nearest to the edge at L, 38 meV higher, near which its branches part by 2αk, with α of 0.23 eV Å along [0 1 0], 0.10 roughly along [2 1 0], and next to nothing at right angles to both.", "The remaining notes are on the crystal's structure and ground state.", "Learned potentials relaxed some other structures of this formula and put them higher, and DFT didn't calculate them, so one may still be lower."]}, "run_times": {"this_property": ["r²SCAN+SOC single point with band energies (4 atoms, 240 k-points, with a search for the band edges): 57 s on 4 vCPUs (AMD EPYC)."]}}